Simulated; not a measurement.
{"formula": "NbW", "space_group": "Fd-3m", "property": "Bader charges", "method": {"name": "r²SCAN, with Bader's analysis of the density", "program": "our DFT code", "known_error": "In our tests on over 100 crystals, our DFT code's and VASP's mean charges of an element differed by 0.01 e in the median, and by about 0.3 e at most, in perchlorates, where our DFT code's match a calculation with all the electrons."}, "notes": ["A Bader charge is not an oxidation state: in a salt it's usually smaller, and in an alloy it also counts how the atoms share the space.", "Our own script averages the atoms' charges, and gives any maximum of the density on a bond between two like atoms of a non-metal or metalloid to those atoms.", "Electrons between the atoms, as in an electride, count as an atom's unless the density has a maximum there.", "The values leave out spin–orbit coupling."], "structure": {"origin_choice": 2, "cell": {"a": 6.446}, "sites": [["Nb", "8a", 0.125, 0.125, 0.125], ["W", "8b", 0.375, 0.375, 0.375]], "relaxed_in": "r²SCAN", "starting_structure": "a calculated one from the Open Quantum Materials Database"}, "values": {"mean_charges_e": {"Nb": 0.56, "W": -0.56}, "mean_basin_volumes_Å3": {"Nb": 14.7, "W": 18.8}}, "ground_state": {"method": "r²SCAN", "program": "our DFT code", "energy_above_hull_meV_per_atom": 0, "magnetic_order": "none"}, "run_times": {"this_property": ["Our DFT code, r²SCAN single point with Bader charges (4 atoms, 15×15×15 k-mesh): 14 s on 4 vCPUs (AMD EPYC)."]}}